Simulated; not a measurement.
{"formula": "C22H20Mn2N4O12P2", "space_group": "P-1", "property": "magnetic ground state among collinear orders", "method": {"name": "r²SCAN+rVV10", "program": "dft", "known_error": "On insulators without a U in our tests, it told rightly whether a magnet has a net moment or is an antiferromagnet in 124 of 135, missed measured ordered moments by 0.4 μB on average, and gave an order to 9 of 22 that really have none. Its competing phases and elements may have used one too. Put on one zero, their energies agreed within 0.13 meV per atom in nine of ten, but about one magnetic run in fifty ended in another state."}, "notes": ["The moments are spins alone, and a site's is that within a sphere whose radius is about 0.4 of its atom's shortest bond.", "A label such as O3 counts that element's sites, in the structure's order.", "Without a U, the gap in r²SCAN+rVV10 of a compound with moments on an open d shell can be several times too narrow."], "caution": "Some of these results are doubtful; see the notes after them.", "values": {"magnetic_order": "antiferromagnetic", "kind_of_order_is_decided_in_this_method": true, "net_moment_μB_per_formula_unit": 0.0, "site_moments_μB": {"Mn": [4.11, -4.11], "O3": [0.03, -0.03]}, "list_of_orders": [{"order": "spins opposed in all of the Mn–Mn pairs at 5.12 Å, all at 5.75 Å, all at 7.65 Å and none at 7.78 Å", "energy_meV_per_magnetic_atom": -3.7}, {"order": "the ground state's order (spins opposed in all of the Mn–Mn pairs at 5.12 Å, all at 5.75 Å, all at 7.65 Å and all at 7.78 Å)", "energy_meV_per_magnetic_atom": -3.7}, {"order": "spins opposed in all of the Mn–Mn pairs at 5.12 Å, all at 5.75 Å, none at 7.65 Å and none at 7.78 Å", "energy_meV_per_magnetic_atom": -3.6}, {"order": "spins opposed in all of the Mn–Mn pairs at 5.12 Å, all at 5.75 Å, none at 7.65 Å and all at 7.78 Å", "energy_meV_per_magnetic_atom": -3.6}, {"order": "parallel spins", "energy_meV_per_magnetic_atom": 0}]}, "structure": {"cell": {"a": 7.841, "b": 9.284, "c": 9.383, "alpha": 94.81, "beta": 99.55, "gamma": 107.52}, "sites": [["N", "2i", 0.0543, 0.2947, 0.1304], ["N", "2i", 0.2188, 0.9338, 0.8105], ["H", "2i", 0.0874, 0.3701, 0.736], ["H", "2i", 0.1424, 0.8621, 0.2171], ["H", "2i", 0.2475, 0.7697, 0.4306], ["H", "2i", 0.2643, 0.4957, 0.2007], ["H", "2i", 0.2737, 0.0684, 0.1663], ["H", "2i", 0.2968, 0.5516, 0.9479], ["H", "2i", 0.3628, 0.04, 0.6626], ["H", "2i", 0.4141, 0.3819, 0.4006], ["H", "2i", 0.4464, 0.734, 0.1623], ["H", "2i", 0.5052, 0.2785, 0.101], ["Mn", "2i", 0.0027, 0.2577, 0.3499], ["C", "2i", 0.0495, 0.7814, 0.1272], ["C", "2i", 0.0586, 0.8052, 0.9837], ["C", "2i", 0.0704, 0.9839, 0.457], ["C", "2i", 0.0795, 0.3474, 0.8465], ["C", "2i", 0.1784, 0.4189, 0.1046], ["C", "2i", 0.1952, 0.9392, 0.9493], ["C", "2i", 0.1959, 0.4493, 0.9647], ["C", "2i", 0.2965, 0.0633, 0.0555], ["C", "2i", 0.3454, 0.0499, 0.7749], ["C", "2i", 0.4269, 0.1832, 0.0172], ["C", "2i", 0.4528, 0.1766, 0.8742], ["P", "2i", 0.2928, 0.584, 0.5393], ["O", "2i", 0.1063, 0.862, 0.4759], ["O", "2i", 0.1365, 0.0781, 0.378], ["O", "2i", 0.1583, 0.6047, 0.629], ["O", "2i", 0.253, 0.4229, 0.4621], ["O", "2i", 0.308, 0.6918, 0.4158], ["O", "2i", 0.4852, 0.6353, 0.6446]], "relaxed_in": "r²SCAN+rVV10", "starting_structure": "a measured one from the Crystallography Open Database"}, "ground_state": {"method": "r²SCAN+rVV10", "program": "dft", "energy_above_hull_meV_per_atom": 183}, "notes_on_the_results": {"notes": ["By their coarse meshes of k-points, the list's energies can be several meV off.", "Spins are opposed in all of the Mn–Mn pairs at 5.12 Å and in all at 5.75 Å. The spins form alternating (010) layers, 4.2 to 4.5 Å apart.", "This is the lowest state found from 16 collinear starts. The list's distances and energies, per Mn, are from rougher runs with fewer k-points, on the structure relaxed from parallel spins. With the full k-points, and relaxed only where that promised a gain, this state lies 3.7 meV per Mn below parallel spins. Relaxing this order promised next to no gain, so its structure is the one to which the parallel start relaxed. The list leaves out further states, from −3.4 up."]}}